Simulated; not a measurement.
{"formula": "SrAg6Al2", "space_group": "P4/mmm", "property": "Bader charges", "method": {"name": "r²SCAN, with Bader's analysis of the density", "program": "our DFT code", "known_error": "In our tests on over 100 crystals, our DFT code's and VASP's mean charges of an element differed by 0.01 e in the median, and by about 0.3 e at most, in perchlorates, where our DFT code's match a calculation with all the electrons."}, "notes": ["Sites are numbered by element in the order of the structure's list, and are given only where an element's atoms differ by 0.05 e or more.", "A Bader charge is not an oxidation state: in a salt it's usually smaller, and in an alloy it also counts how the atoms share the space.", "Our own script averages the atoms' charges, and gives any maximum of the density on a bond between two like atoms of a non-metal or metalloid to those atoms.", "Electrons between the atoms, as in an electride, count as an atom's unless the density has a maximum there."], "structure": {"cell": {"a": 4.591, "c": 8.592}, "sites": [["Sr", "1a", 0, 0, 0], ["Ag", "1b", 0, 0, 0.5], ["Ag", "1d", 0.5, 0.5, 0.5], ["Ag", "4i", 0, 0.5, 0.304], ["Al", "2h", 0.5, 0.5, 0.1556]], "relaxed_in": "r²SCAN", "starting_structure": "a calculated one from the Alexandria database"}, "values": {"mean_charges_e": {"Sr": 1.4, "Ag": -0.45, "Al": 0.66}, "charges_of_unlike_sites_e": {"Ag1": -0.03, "Ag2": -0.1, "Ag3": -0.65}, "mean_basin_volumes_Å3": {"Sr": 19.8, "Ag": 21.3, "Al": 16.8}}, "ground_state": {"method": "r²SCAN", "program": "our DFT code", "energy_above_hull_meV_per_atom": 64, "magnetic_order": "none"}, "run_times": {"this_property": ["Our DFT code, r²SCAN single point with Bader charges (9 atoms, 486 k-points): 42 s on 4 vCPUs (Intel Xeon)."]}}